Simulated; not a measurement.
{"material": "amorphous MgSrO₂ on monolayer WSe₂", "family": "amorphous insulators on monolayer channels", "design": {"channel": "WSe2", "host": "Sr", "guest": "Mg", "share": 0.5, "nitrogen": 0}, "what": "one cell of amorphous MgSrO₂", "formula": "Mg29Sr29O58", "method": "Quenched from the melt with the learned potential PET-MAD, which also gave the vibrations, and relaxed with its cell in r²SCAN (our DFT code). The gap with vibrations is from one snapshot, so its difference from the gap at rest is noisy. A gap is at Γ. It passes over one filled level for every 20 anions, and up to as many empty ones that are spread over fewer than ten atoms. The optical permittivity is from r²SCAN in VASP.", "check_against_measurements": {"summary": "This method failed its check, against 20 barriers for holes by photoemission on MoS₂ and WS₂ of one or more layers. A change of insulator was 1.31 eV off (root mean square), where 0.5 was allowed and predicting no change gives 1.28. The values were 1.0 eV off, and the worst, one each of TiO₂ and ZnO, 2.5 eV. Three changes of channel on silica were 0.95 eV off, against 0.57. Six conduction edges by internal photoemission were from 0.4 eV too low to 1.4 eV too high. These figures are from before hydrogen was tethered to the anions in the melt. The channel's gap, which the barrier for electrons subtracts, is unchecked, as are the density, the permittivity and the bonds.", "properties": {}}, "caveats": ["By our own rule, a cell is partly crystallised if its cations' strongest Bragg peak is over half a perfect crystal's. Glassy ones have 0.15 to 0.4 of it, and some lie between.", "The hybrid's gaps of these glasses can miss those of real films by about 2 eV either way. Silica's is 9.9 eV against a measured 8.9 (Afanas'ev and Stesmans, 2000)."], "quench_ps": 14.4, "partly_crystallised": false, "density_g_cm3": 3.74, "optical_permittivity_zz": 3.108, "gap_ev": {"r2scan": 2.727, "hse06": 3.649, "dielectric_dependent_pbe0": 4.988, "dielectric_dependent_pbe0_with_vibrations": 4.84}, "cations": {"Mg": {"anions_around": 4.034, "median_bond_angstrom": 1.994}, "Sr": {"anions_around": 5.552, "median_bond_angstrom": 2.523}}, "largest_force_left_ev_angstrom": 0.026, "structure_from_learned_potential": {"lattice_angstrom": [[12.282, 0.0, 0.0], [0.0, 12.282, 0.0], [0.0, 0.0, 12.282]], "sites_fractional": [["O", 0.4016, 0.2554, 0.986], ["O", 0.0966, 0.9041, 0.7003], ["O", 0.7117, 0.4104, 0.8348], ["O", 0.1366, 0.0292, 0.1878], ["O", 0.7042, 0.1285, 0.0231], ["O", 0.34, 0.0687, 0.8465], ["Sr", 0.4919, 0.8421, 0.5878], ["Sr", 0.4045, 0.5493, 0.1525], ["Sr", 0.156, 0.6527, 0.2258], ["Sr", 0.1074, 0.1124, 0.3717], ["O", 0.4708, 0.1865, 0.4092], ["O", 0.8611, 0.6952, 0.4102], ["O", 0.5695, 0.6365, 0.2326], ["O", 0.408, 0.9735, 0.1143], ["Mg", 0.259, 0.3715, 0.0201], ["O", 0.6391, 0.8865, 0.6963], ["Mg", 0.7454, 0.6834, 0.5346], ["Mg", 0.9064, 0.5498, 0.3535], ["Sr", 0.0209, 0.3969, 0.8618], ["Sr", 0.9966, 0.0805, 0.7172], ["O", 0.8581, 0.7482, 0.6323], ["Sr", 0.5264, 0.0605, 0.9683], ["Sr", 0.3247, 0.1945, 0.5419], ["Mg", 0.605, 0.2488, 0.4737], ["Sr", 0.1642, 0.3924, 0.256], ["Sr", 0.784, 0.6054, 0.8085], ["Mg", 0.3435, 0.6611, 0.7146], ["O", 0.1629, 0.2702, 0.0928], ["O", 0.5006, 0.4731, 0.9868], ["Mg", 0.4661, 0.6017, 0.8981], ["Mg", 0.4982, 0.3399, 0.0826], ["Mg", 0.6668, 0.0475, 0.6885], ["Sr", 0.8299, 0.3892, 0.6385], ["O", 0.1034, 0.6607, 0.5393], ["Sr", 0.2588, 0.8983, 0.8274], ["Sr", 0.9674, 0.8869, 0.5088], ["Mg", 0.6948, 0.4504, 0.4358], ["O", 0.7805, 0.4677, 0.2992], ["O", 0.7509, 0.5803, 0.0538], ["O", 0.9501, 0.2687, 0.7396], ["Sr", 0.9173, 0.4803, 0.0922], ["O", 0.5007, 0.9107, 0.381], ["Mg", 0.3021, 0.2202, 0.8637], ["O", 0.839, 0.9319, 0.3614], ["O", 0.7184, 0.5341, 0.577], ["Mg", 0.2372, 0.5696, 0.492], ["Sr", 0.0611, 0.3294, 0.516], ["O", 0.1393, 0.9186, 0.4193], ["O", 0.7561, 0.3031, 0.4635], ["Sr", 0.431, 0.6885, 0.3685], ["Mg", 0.4142, 0.327, 0.3535], ["Mg", 0.9482, 0.6158, 0.5573], ["Mg", 0.1201, 0.5649, 0.6702], ["O", 0.8862, 0.3029, 0.0163], ["O", 0.9212, 0.973, 0.0282], ["O", 0.5961, 0.7057, 0.491], ["Sr", 0.3048, 0.1537, 0.1461], ["Sr", 0.5243, 0.5426, 0.5903], ["O", 0.9905, 0.0994, 0.5279], ["O", 0.0328, 0.8125, 0.1999], ["Mg", 0.4387, 0.1075, 0.7289], ["Mg", 0.5134, 0.0468, 0.4655], ["O", 0.9965, 0.5963, 0.9493], ["O", 0.8393, 0.8014, 0.8642], ["O", 0.5374, 0.4006, 0.4499], ["Sr", 0.669, 0.8033, 0.3391], ["Mg", 0.6641, 0.4703, 0.9781], ["Mg", 0.1583, 0.8914, 0.2696], ["Sr", 0.2137, 0.8243, 0.5648], ["O", 0.245, 0.2686, 0.3903], ["O", 0.3933, 0.6998, 0.012], ["O", 0.4129, 0.0275, 0.5925], ["O", 0.4098, 0.5221, 0.7617], ["Sr", 0.9969, 0.1811, 0.1256], ["O", 0.2184, 0.3622, 0.8638], ["Mg", 0.8521, 0.3216, 0.3287], ["O", 0.196, 0.6682, 0.7634], ["Sr", 0.5219, 0.3422, 0.8248], ["O", 0.4182, 0.7915, 0.764], ["O", 0.3544, 0.6705, 0.5539], ["Sr", 0.818, 0.1117, 0.4353], ["Sr", 0.6202, 0.7372, 0.0569], ["O", 0.0059, 0.2765, 0.3263], ["O", 0.2998, 0.8099, 0.2415], ["Sr", 0.1922, 0.6388, 0.9552], ["O", 0.2247, 0.5093, 0.0918], ["Mg", 0.4095, 0.9233, 0.2591], ["O", 0.8123, 0.0198, 0.7653], ["O", 0.6357, 0.9018, 0.9459], ["Mg", 0.7514, 0.2547, 0.1073], ["O", 0.94, 0.471, 0.4864], ["Mg", 0.0669, 0.926, 0.0804], ["Sr", 0.899, 0.7436, 0.0417], ["O", 0.2855, 0.5556, 0.3427], ["O", 0.5838, 0.1477, 0.7826], ["O", 0.2092, 0.4514, 0.6043], ["O", 0.8104, 0.1902, 0.2401], ["Mg", 0.327, 0.8332, 0.0768], ["Mg", 0.2956, 0.4089, 0.7315], ["Mg", 0.5709, 0.8146, 0.8242], ["Mg", 0.896, 0.8026, 0.2846], ["O", 0.6066, 0.6637, 0.8644], ["Mg", 0.6785, 0.522, 0.1923], ["O", 0.3707, 0.2641, 0.7185], ["O", 0.3943, 0.3474, 0.1994], ["Sr", 0.7843, 0.2181, 0.8631], ["O", 0.651, 0.3762, 0.1115], ["O", 0.9685, 0.5442, 0.7093], ["Sr", 0.7786, 0.0056, 0.1642], ["Sr", 0.0098, 0.7456, 0.7802], ["Mg", 0.7925, 0.9507, 0.9197], ["O", 0.1813, 0.8405, 0.0024], ["O", 0.6469, 0.0991, 0.5358], ["Mg", 0.7898, 0.8596, 0.7247], ["O", 0.7736, 0.8046, 0.1766], ["O", 0.0137, 0.537, 0.2445]]}, "structure_after_r2scan": {"lattice_angstrom": [[12.17, -0.225, 0.114], [-0.225, 12.102, -0.15], [0.114, -0.15, 12.59]], "sites_fractional": [["O", 0.3949, 0.2603, 0.9824], ["O", 0.1054, 0.9145, 0.6989], ["O", 0.711, 0.4146, 0.836], ["O", 0.1452, 0.0271, 0.1891], ["O", 0.7228, 0.1163, 0.0084], ["O", 0.3481, 0.0648, 0.8482], ["Sr", 0.5005, 0.8344, 0.5966], ["Sr", 0.3998, 0.5505, 0.1542], ["Sr", 0.1545, 0.6493, 0.226], ["Sr", 0.1016, 0.1139, 0.3618], ["O", 0.4607, 0.1726, 0.4149], ["O", 0.8627, 0.7007, 0.4082], ["O", 0.5668, 0.6342, 0.2362], ["O", 0.4208, 0.9779, 0.1181], ["Mg", 0.2485, 0.3675, 0.0136], ["O", 0.6442, 0.8862, 0.7043], ["Mg", 0.7482, 0.6832, 0.5327], ["Mg", 0.9056, 0.5508, 0.356], ["Sr", 0.0141, 0.4065, 0.8568], ["Sr", 0.0023, 0.0904, 0.7129], ["O", 0.8606, 0.7533, 0.6302], ["Sr", 0.5312, 0.0593, 0.9634], ["Sr", 0.3062, 0.174, 0.5425], ["Mg", 0.5981, 0.2422, 0.4742], ["Sr", 0.1635, 0.3867, 0.2564], ["Sr", 0.778, 0.6074, 0.7943], ["Mg", 0.3428, 0.6579, 0.7172], ["O", 0.1617, 0.2639, 0.0955], ["O", 0.4998, 0.4771, 0.9906], ["Mg", 0.4642, 0.6016, 0.9003], ["Mg", 0.4937, 0.3427, 0.0814], ["Mg", 0.6712, 0.0489, 0.689], ["Sr", 0.8287, 0.3904, 0.6309], ["O", 0.1082, 0.6702, 0.5487], ["Sr", 0.2622, 0.8926, 0.8287], ["Sr", 0.9728, 0.8859, 0.5035], ["Mg", 0.6902, 0.4482, 0.4363], ["O", 0.774, 0.4686, 0.3016], ["O", 0.7508, 0.5831, 0.0616], ["O", 0.9444, 0.2762, 0.7318], ["Sr", 0.9182, 0.4847, 0.0921], ["O", 0.5019, 0.9026, 0.3801], ["Mg", 0.3017, 0.2148, 0.8609], ["O", 0.8499, 0.9373, 0.3583], ["O", 0.7137, 0.5335, 0.5792], ["Mg", 0.2345, 0.5746, 0.4953], ["Sr", 0.06, 0.3316, 0.5105], ["O", 0.1508, 0.9254, 0.4187], ["O", 0.751, 0.3012, 0.4592], ["Sr", 0.4292, 0.6931, 0.3708], ["Mg", 0.4081, 0.316, 0.3584], ["Mg", 0.9526, 0.6204, 0.5611], ["Mg", 0.1202, 0.5708, 0.673], ["O", 0.891, 0.3059, 0.0096], ["O", 0.9279, 0.9733, 0.0368], ["O", 0.5983, 0.7023, 0.4908], ["Sr", 0.3067, 0.1513, 0.138], ["Sr", 0.516, 0.5385, 0.5858], ["O", 0.9957, 0.1046, 0.5275], ["O", 0.0378, 0.8085, 0.2009], ["Mg", 0.4392, 0.1037, 0.7251], ["Mg", 0.5068, 0.0362, 0.4714], ["O", 0.9972, 0.6006, 0.9519], ["O", 0.8432, 0.8101, 0.8614], ["O", 0.5325, 0.3926, 0.4526], ["Sr", 0.6723, 0.7975, 0.3407], ["Mg", 0.6647, 0.4754, 0.9783], ["Mg", 0.165, 0.8915, 0.2708], ["Sr", 0.2268, 0.8431, 0.5643], ["O", 0.2407, 0.2698, 0.3986], ["O", 0.3963, 0.7005, 0.0167], ["O", 0.4024, 0.0113, 0.5955], ["O", 0.4075, 0.5186, 0.7638], ["Sr", 0.991, 0.1753, 0.115], ["O", 0.2107, 0.3526, 0.8608], ["Mg", 0.8447, 0.3207, 0.3218], ["O", 0.1962, 0.6703, 0.7721], ["Sr", 0.519, 0.3474, 0.8231], ["O", 0.4249, 0.7868, 0.7707], ["O", 0.3569, 0.6722, 0.5593], ["Sr", 0.8212, 0.1137, 0.4362], ["Sr", 0.615, 0.7354, 0.0608], ["O", 0.997, 0.2719, 0.3293], ["O", 0.3034, 0.8106, 0.2385], ["Sr", 0.1925, 0.6408, 0.9591], ["O", 0.2202, 0.5064, 0.0904], ["Mg", 0.4153, 0.9286, 0.2603], ["O", 0.8169, 0.0292, 0.7657], ["O", 0.6378, 0.8995, 0.9525], ["Mg", 0.753, 0.2515, 0.0961], ["O", 0.9396, 0.4772, 0.4865], ["Mg", 0.073, 0.9229, 0.0856], ["Sr", 0.8907, 0.7481, 0.0336], ["O", 0.2768, 0.5602, 0.3461], ["O", 0.5852, 0.1503, 0.7799], ["O", 0.2073, 0.4554, 0.6084], ["O", 0.8024, 0.1917, 0.2296], ["Mg", 0.3319, 0.837, 0.0785], ["Mg", 0.2894, 0.4024, 0.7297], ["Mg", 0.5764, 0.8124, 0.8308], ["Mg", 0.8984, 0.8054, 0.2797], ["O", 0.6097, 0.6616, 0.87], ["Mg", 0.6764, 0.5196, 0.1938], ["O", 0.3651, 0.2559, 0.7132], ["O", 0.3977, 0.3428, 0.2063], ["Sr", 0.7839, 0.2251, 0.8551], ["O", 0.6512, 0.3708, 0.1021], ["O", 0.9652, 0.5504, 0.7086], ["Sr", 0.7719, 0.0031, 0.1633], ["Sr", 0.0133, 0.7543, 0.7795], ["Mg", 0.7933, 0.9655, 0.9246], ["O", 0.1879, 0.8434, 0.0034], ["O", 0.6431, 0.0934, 0.5386], ["Mg", 0.7965, 0.8663, 0.728], ["O", 0.7733, 0.8048, 0.1787], ["O", 0.0126, 0.5254, 0.2485]]}, "run_times": ["r²SCAN and HSE06 on the channel in our DFT code, 2 runs (3 to 12 atoms): 24 to 45 s each on 16 vCPUs (AMD EPYC, Intel Xeon).", "melt, quench and vibrations of the glass with PET-MAD, 6 runs (116 atoms): 2,060 to 2,735 s each on 4 vCPUs (AMD EPYC).", "r²SCAN relaxation of the glass in our DFT code, 6 runs (116 atoms): 131 to 851 s each on 16 vCPUs (AMD EPYC).", "levels of the glass in our DFT code, once with HSE06 and twice with dielectric-dependent PBE0, 6 runs (116 atoms): 345 to 571 s each on 16 vCPUs (AMD EPYC, Intel Xeon).", "melt and quench of the film with PET-MAD, 16 runs (148 atoms): 2,002 to 3,001 s each on 4 vCPUs (AMD EPYC).", "relaxation of the sheet on the film with PET-MAD and D3, 16 runs (184 atoms): 338 to 1,171 s each on 4 vCPUs (AMD EPYC, Intel Xeon).", "r²SCAN+rVV10 relaxation of the stack in our DFT code, 16 runs (184 atoms): 111 to 440 s each on 16 vCPUs (AMD EPYC, Intel Xeon)."]}